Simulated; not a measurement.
{"formula": "Cs2PtCl4F2", "space_group": "I4/mmm", "property": "effective masses", "method": {"name": "r²SCAN+rVV10 without spin–orbit coupling or phonons, as the bare bands' conductivity masses, averaged over each edge's carriers at 300 K", "program": "The DFT code and BoltzTraP2 26.3.1", "known_error": "We have no test on the edges of a gap that may lie between d levels, whose masses depend strongly on the functional."}, "notes": ["A carrier's mass is the harmonic mean over directions.", "The distance to the next band is the least at one k-point, among the states within 0.1 eV of the edge.", "Spin–orbit coupling on its heavy atoms can change the masses markedly.", "Values are capped at 50 mₑ. A heavier mass is only rough, and the interpolation's noise can make it far too light.", "Coordinates of k are in the reciprocal axes of the conventional cell.", "The remaining notes are on the crystal's structure and ground state.", "In our tests on compounds of Rh, Ir, Pd, Pt or Au with oxygen or a halogen, the gap in r²SCAN+rVV10 was typically 30 to 50% narrower than HSE06's, which may itself be too wide.", "With spin–orbit coupling a gap in r²SCAN+rVV10 is usually too narrow, so it needn't be nearer the real one than the gap without."], "structure": {"cell": {"a": 6.783, "c": 10.389}, "sites": [["Cs", "4d", 0, 0.5, 0.25], ["Pt", "2a", 0, 0, 0], ["Cl", "8h", 0.2419, 0.2419, 0], ["F", "4e", 0, 0, 0.1893]], "relaxed_in": "r²SCAN+rVV10", "starting_structure": "a calculated one, made by putting other elements into a structure from the Materials Project or the Crystallography Open Database and relaxing it with the learned potential PET-OMat"}, "values": {"electron_mass_mₑ": 0.89, "electron_masses_by_direction_mₑ": {"in the ab plane": 0.6, "along c": "over 50"}, "electron_density_of_states_mass_mₑ": 2.4, "effective_density_of_conduction_states_at_300_K_per_cm3": 9.4e+19, "conduction_bottom_at": "zone-boundary point k = (0.5, 0.5, 0)", "distance_to_the_next_conduction_band_eV": 0.9, "hole_mass_mₑ": 3.0, "hole_masses_by_direction_mₑ": {"in the ab plane": 2.0, "along c": "over 50"}, "hole_density_of_states_mass_mₑ": 5.9, "effective_density_of_valence_states_at_300_K_per_cm3": 3.6e+20, "valence_top_at": "zone-boundary point k = (0.5, 0.5, 0)", "distance_to_the_next_valence_band_eV": 0.07}, "ground_state": {"method": "r²SCAN+rVV10", "program": "dft", "energy_above_hull_meV_per_atom": 36, "magnetic_order": "none"}, "notes_on_the_results": {"notes": ["Electrons, whose edge lies at the zone-boundary point k = (0.5, 0.5, 0): 0.60 mₑ in the ab plane and 75 along c, with a harmonic mean of 0.89. Their density-of-states mass, with all bands and valleys, is 2.41 mₑ. At the edge's own wavevector, the next band lies 1.04 eV higher. Among the states within 0.1 eV of the edge, that vertical distance falls to about 0.90 eV.", "Holes, whose edge lies at the zone-boundary point k = (0.5, 0.5, 0): 1.99 mₑ in the ab plane and 170 along c, with a harmonic mean of 2.97. Their density-of-states mass, with all bands and valleys, is 5.92 mₑ. At the edge's own wavevector, the next band lies 0.15 eV lower. Among the states within 0.1 eV of the edge, that vertical distance falls to about 0.07 eV."]}, "run_times": {"this_property": ["r²SCAN+rVV10 single point with band energies (9 atoms, 75 k-points, bands at 30 k-points): 14 s on 4 vCPUs (Intel Xeon).", "r²SCAN+rVV10 single point with band energies, 4 runs (9 atoms, 75 k-points): from 6 s (bands at 154 k-points) to 17 s (bands at 320 k-points) on 16 vCPUs, summing to 48 s.", "BoltzTraP2, band interpolation and Boltzmann transport (9 atoms, 5 bands, 359 irreducible k-points): 4 s on 4 vCPUs (AMD EPYC).", "Together these used 14 vCPU-minutes."]}}